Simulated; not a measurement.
{"material": "amorphous Al₅₂Ca₃₅Si₁₃ oxide", "family": "silicate glasses and oxynitrides", "design": {"base": "Al", "second": "Ca", "second_percent": 35, "third": "Si", "third_percent": 13, "fourth": null, "fourth_percent": 0, "nitrogen": 0}, "nominal_atomic_percent": {"Al": 21.76, "Ca": 14.64, "O": 58.16, "Si": 5.44}, "method": "One cell of this glass, which learned potentials quenched from the melt and DFT then relaxed. One cell's values scatter about the glass's. Springs kept the hot anions from pairing. So fast a quench leaves more disorder than a real glass has, and the composition may really crystallise or unmix. VASP then calculated the cells in r²SCAN+rVV10 at one k-point, without spin. A cell counts as relaxed if no force is over 0.15 eV/Å. A learned potential proposes how the ions follow a strain or a field, and directions in which it slides are pinned. That can leave one cell's modulus a fifth too high. The moduli are Voigt's averages, an upper bound. Neighbours are counted within 1.32 times the cation's usual distance to its three nearest anions, and their means are over the cations. The mean bond length averages each kind of bond's median. The formation energy is from the elements' crystals and molecules, whose runs had their own cutoff and k-meshes, with no correction. The electrons' responses are plain r²SCAN's. The spectrum is of independent electrons on a finer mesh, with the empty bands raised by HSE06's shift. Tauc's line is fitted where α is 30,000 to 200,000 per cm, and no gap is given where it ends well below the cells' lowest transitions. The index is at 633 nm, from ε∞ in a finite field, with that spectrum's dispersion.", "check_against_measurements": {"summary": "Against measurements on dense films and bulk glasses of oxides and oxynitrides, this method's mean error, and its root-mean-square error in a change, were: density 1% low and 5% (45 cases); Young's modulus 18% low and 21% (29 cases); index 1% high and 3% (34 cases); dielectric constant κ 3% low and 37% (76 cases); Tauc gap 13% low and 23% (31 cases, and 1 with no value). Over amorphous materials of all sorts, they were 1% high and 2% for 50 bond lengths, and 1% high and 13% for 53 coordination numbers. No formation energy or thermal conductivity was compared.", "properties": {"density": {"bar": "met", "least_change_taken_as_resolved": "12%"}, "Young's modulus": {"bar": "missed, with an error in a change of 21% (23% among films), against a bar of 11% and 64% for predicting no change", "least_change_taken_as_resolved": "26%"}, "refractive index": {"bar": "missed, with an error in a change of 4.1% among films, against a bar of 3.5% and 19% for predicting no change", "least_change_taken_as_resolved": "7%"}, "dielectric constant κ": {"bar": "missed, with an error in a change of 37% (45% among films), against a bar of 15% and 90% for predicting no change", "least_change_taken_as_resolved": "45%"}, "Tauc gap": {"bar": "missed, with an error in a change of 23%, against a bar of 9% and 39% for predicting no change", "least_change_taken_as_resolved": "26%"}, "mean bond length": {"bar": "missed, with an error in a change of 2.7% among films, against a bar of 2% and 22% for predicting no change", "least_change_taken_as_resolved": "4%"}, "mean coordination number": {"bar": "missed, with an error in a change of 13% (15% among films), against a bar of 10% and 69% for predicting no change", "least_change_taken_as_resolved": "17%"}}}, "atoms_in_the_cell": {"Al": 22, "Ca": 15, "O": 58, "Si": 5}, "density_g_per_cm3": 3.036, "youngs_modulus_gpa": 89.804, "mean_coordination": 5.048, "mean_bond_length_angstrom": 2.057, "formation_energy_ev_per_atom": -3.253, "static_dielectric_constant": 9.968, "refractive_index": 1.695, "tauc_gap_ev": 5.766, "bulk_modulus_gpa": 68.162, "shear_modulus_gpa": 35.068, "electronic_dielectric_constant": 2.824, "hse06_gap_between_levels_at_gamma_ev": 5.306, "failures": [], "structure_from_the_learned_potential": {"cubic_cell_side_angstrom": 10.73, "positions_angstrom": {"Al": [[1.457, 4.994, 7.644], [2.842, 4.594, 10.355], [0.253, 0.244, 6.109], [0.052, 10.163, 9.313], [3.979, 7.061, 4.334], [3.181, 4.177, 5.434], [4.108, 9.073, 0.844], [1.851, 9.215, 4.042], [2.696, 2.993, 2.044], [8.193, 2.994, 4.773], [9.335, 8.597, 1.453], [4.769, 6.019, 0.988], [6.414, 0.612, 5.24], [9.005, 1.12, 3.327], [9.669, 8.565, 7.397], [6.673, 3.873, 9.225], [9.18, 4.06, 7.377], [1.68, 7.395, 9.169], [9.78, 5.779, 2.393], [8.909, 0.417, 0.063], [6.141, 8.362, 6.103], [9.68, 9.232, 4.227]], "Ca": [[10.444, 3.012, 1.251], [8.156, 1.158, 7.94], [1.246, 10.674, 1.506], [4.516, 5.937, 7.985], [6.598, 8.615, 9.53], [3.187, 8.568, 6.777], [5.649, 1.343, 0.14], [0.349, 6.361, 5.068], [1.849, 6.734, 1.891], [9.234, 6.69, 9.898], [5.162, 4.405, 3.373], [6.552, 7.992, 2.445], [1.24, 2.314, 8.824], [0.653, 3.032, 4.46], [3.111, 0.994, 5.746]], "O": [[4.462, 6.7, 2.726], [6.02, 4.373, 7.548], [5.105, 7.714, 0.452], [8.887, 6.321, 3.783], [1.701, 0.063, 9.622], [10.062, 9.737, 0.246], [8.337, 7.99, 8.259], [9.926, 8.286, 5.686], [1.951, 6.678, 7.561], [1.801, 6.136, 10.363], [4.277, 10.347, 10.294], [4.686, 8.484, 5.044], [7.929, 8.008, 0.605], [0.357, 9.126, 3.148], [2.479, 8.816, 1.278], [4.172, 5.594, 5.298], [4.931, 0.743, 4.351], [4.53, 5.242, 10.114], [10.633, 4.519, 8.243], [2.95, 8.564, 9.083], [6.842, 3.276, 0.31], [6.373, 5.475, 1.723], [1.092, 1.708, 6.445], [5.356, 7.963, 7.609], [4.064, 1.705, 1.958], [9.147, 1.076, 1.622], [9.405, 2.862, 3.495], [0.199, 8.34, 8.818], [7.309, 5.454, 9.941], [1.554, 4.589, 5.929], [7.412, 0.16, 9.99], [2.792, 10.556, 3.395], [2.635, 4.163, 8.589], [1.928, 3.153, 0.259], [0.503, 5.1, 3.042], [7.469, 1.464, 4.133], [1.577, 9.866, 5.665], [5.074, 9.995, 2.083], [9.132, 2.742, 6.207], [6.906, 7.034, 5.226], [6.993, 9.9, 5.965], [8.51, 9.248, 2.937], [3.539, 10.705, 7.691], [2.266, 7.524, 4.309], [10.089, 10.334, 7.542], [3.48, 4.647, 1.537], [7.19, 4.429, 4.598], [3.085, 3.347, 3.909], [6.336, 1.835, 6.512], [4.005, 2.999, 6.479], [9.88, 0.245, 4.665], [8.965, 5.47, 6.257], [8.207, 3.296, 8.603], [8.918, 4.787, 1.213], [5.465, 2.433, 8.89], [10.301, 7.126, 1.407], [10.052, 1.138, 9.647], [1.24, 2.031, 2.492]], "Si": [[7.944, 5.844, 5.04], [7.38, 4.755, 0.686], [3.155, 10.175, 9.14], [4.247, 0.389, 2.932], [5.385, 2.883, 7.32]]}}, "structure_relaxed_by_dft": {"cubic_cell_side_angstrom": 10.737, "positions_angstrom": {"Al": [[1.452, 4.994, 7.646], [2.848, 4.598, 10.361], [0.254, 0.249, 6.114], [0.05, 10.171, 9.319], [3.983, 7.073, 4.338], [3.181, 4.181, 5.436], [4.111, 9.075, 0.853], [1.854, 9.227, 4.034], [2.7, 3.001, 2.042], [8.195, 3.0, 4.776], [9.343, 8.595, 1.454], [4.775, 6.018, 0.99], [6.424, 0.616, 5.244], [9.022, 1.131, 3.333], [9.667, 8.572, 7.4], [6.673, 3.875, 9.229], [9.182, 4.055, 7.383], [1.668, 7.399, 9.172], [9.787, 5.777, 2.399], [8.911, 0.416, 0.07], [6.145, 8.372, 6.112], [9.685, 9.233, 4.23]], "Ca": [[10.456, 3.019, 1.256], [8.164, 1.154, 7.948], [1.243, 10.688, 1.506], [4.527, 5.947, 7.999], [6.596, 8.62, 9.534], [3.183, 8.568, 6.777], [5.649, 1.342, 0.127], [0.369, 6.369, 5.069], [1.843, 6.739, 1.887], [9.228, 6.706, 9.906], [5.166, 4.424, 3.384], [6.563, 7.995, 2.441], [1.242, 2.318, 8.825], [0.658, 3.036, 4.458], [3.117, 0.988, 5.762]], "O": [[4.475, 6.698, 2.736], [6.018, 4.378, 7.554], [5.105, 7.715, 0.456], [8.898, 6.315, 3.79], [1.704, 0.063, 9.624], [10.067, 9.739, 0.248], [8.334, 7.999, 8.27], [9.93, 8.287, 5.691], [1.924, 6.685, 7.558], [1.811, 6.142, 10.366], [4.277, 10.343, 10.306], [4.688, 8.496, 5.051], [7.933, 8.008, 0.605], [0.355, 9.131, 3.149], [2.481, 8.827, 1.296], [4.166, 5.607, 5.311], [4.941, 0.746, 4.353], [4.544, 5.239, 10.121], [10.637, 4.513, 8.252], [2.943, 8.563, 9.08], [6.845, 3.272, 0.309], [6.38, 5.471, 1.723], [1.101, 1.711, 6.453], [5.354, 7.974, 7.616], [4.07, 1.708, 1.953], [9.175, 1.076, 1.627], [9.411, 2.876, 3.499], [0.189, 8.349, 8.829], [7.32, 5.451, 9.947], [1.553, 4.589, 5.931], [7.412, 0.157, 10.0], [2.793, 10.572, 3.396], [2.641, 4.173, 8.59], [1.933, 3.155, 0.257], [0.513, 5.1, 3.038], [7.483, 1.462, 4.138], [1.58, 9.877, 5.662], [5.08, 10.0, 2.088], [9.136, 2.74, 6.211], [6.913, 7.048, 5.231], [7.0, 9.91, 5.978], [8.515, 9.238, 2.939], [3.553, 10.706, 7.696], [2.27, 7.535, 4.304], [10.103, 10.338, 7.545], [3.476, 4.661, 1.53], [7.19, 4.436, 4.61], [3.088, 3.361, 3.902], [6.342, 1.843, 6.51], [4.002, 2.999, 6.475], [9.891, 0.244, 4.667], [8.97, 5.469, 6.27], [8.204, 3.288, 8.604], [8.929, 4.785, 1.216], [5.456, 2.436, 8.892], [10.306, 7.124, 1.408], [10.055, 1.13, 9.651], [1.244, 2.033, 2.493]], "Si": [[7.949, 5.851, 5.05], [7.391, 4.75, 0.688], [3.157, 10.173, 9.145], [4.252, 0.394, 2.935], [5.383, 2.886, 7.318]]}}, "run_times": ["melt and quench on the learned potential PET-MAD-S 1.6 (with VASP's single points, to correct its pressure), 6 runs (100 to 103 atoms): 6,328 to 8,104 s each on 4 vCPUs (AMD EPYC).", "r²SCAN+rVV10 relaxation in VASP, 6 runs (100 to 103 atoms): 251 to 559 s each on 16 vCPUs (AMD EPYC, Intel Xeon).", "r²SCAN response to a field in VASP, 4 runs (100 to 103 atoms): 1,422 to 1,645 s each on 16 vCPUs (AMD EPYC).", "r²SCAN+rVV10 force constants in VASP, 4 runs (100 to 103 atoms): 692 to 1,077 s each on 16 vCPUs (AMD EPYC, Intel Xeon).", "r²SCAN+rVV10 elastic constants in VASP, 6 runs (100 to 103 atoms): 770 to 1,241 s each on 16 vCPUs (AMD EPYC, Intel Xeon).", "HSE06 levels in VASP, 4 runs (100 to 103 atoms): 126 to 193 s each on 16 vCPUs (AMD EPYC, Intel Xeon).", "r²SCAN optical spectrum in VASP, 4 runs (100 to 103 atoms): 624 to 842 s each on 16 vCPUs (AMD EPYC)."]}